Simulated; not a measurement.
{"formula": "CaSnO3", "space_group": "R-3", "property": "thermal expansion", "method": {"name": "the quasi-harmonic approximation to first order (Grüneisen's relation), by finite displacements in r²SCAN", "program": "The DFT code for the forces and stresses, with our own scripts for the phonons and their sums", "known_error": "In our test of r²SCAN on 31 insulators without moments, mostly simple and all bonded in three dimensions, the mean coefficient near 300 K was typically 9% from the measured one, and nine in ten were within 20%, while the seven whose axes were compared, all uniaxial, were typically 1 × 10⁻⁶/K off along an axis and 4 at worst, which a crystal that expands more may exceed."}, "notes": ["The phonons are frozen waves at 2 special wavevectors, in supercells of up to 40 atoms, with the crystal pulled and pushed by up to 0.8%.", "The modes and the stiffness are kept as at 0 K, so above 300 K a real crystal's coefficient usually rises further than these do.", "The full quasi-harmonic approximation, which lets the crystal soften as it swells and here, as a simplification, takes each frequency as a straight line in the strain, tends to overshoot in insulators.", "The listed modes are at the volume of 0 K, and their Grüneisen parameters are for pressure from all sides. A single mode's is less sure than a group's, above all at a low frequency.", "Left out are defects, melting and other changes of phase, and any anharmonicity beyond the modes' shift with strain.", "A mean coefficient is over the directions, and at one temperature unless a range is named. The bulk moduli are Reuss's bound. Those at 0 and 300 K are the static lattice's at those temperatures' volumes, so they have only the softening that comes from swelling. The modes are grouped by frequency, and their Grüneisen parameters are weighted by heat capacity. Those, the thermal pressures and any compliances are at the volume of 0 K with zero-point motion, and the mean coefficient is the thermal pressure over three times the modulus there.", "Wavevectors q are in the reciprocal axes of the conventional cell.", "The values leave out spin–orbit coupling.", "The remaining notes are on the crystal's structure and ground state.", "A real form can lie above another if it is made at high pressure or temperature. DFT can also misrank two forms, as r²SCAN puts rutile above anatase, and hcp Co above bcc.", "The gap in r²SCAN is typically 20 to 30% too narrow, by our tests."], "values": {"mean_linear_expansion_at_300_K_1e-6_per_K": 6.8, "expansion_by_axis_at_300_K_1e-6_per_K": {"a": 5.5, "b": 5.5, "c": 9.5}, "thermal_pressure_by_axis_at_300_K_MPa_per_K": {"a": 2.8, "b": 2.8, "c": 2.6}, "compliances_at_0_K_per_TPa": {"S11 + S12": 3.27, "S13": -1.41, "S33": 6.76}, "mean_linear_expansion_by_temperature_1e-6_per_K": {"100 K": 2.2, "200 K": 5.2, "300 K": 6.8, "400 K": 7.6, "500 K": 8.1, "700 K": 8.5, "1000 K": 8.7, "1300 K": 8.8}, "mean_linear_expansion_from_300_to_1000_K_1e-6_per_K": 8.2, "fully_quasi_harmonic_expansion_at_300_K_1e-6_per_K": 7.0, "mean_gruneisen_parameter_at_300_K": 1.11, "mean_frequency_by_third_of_the_modes_cm-1": {"lowest": 162, "middle": 325, "highest": 542}, "gruneisen_parameter_by_third_of_the_modes": {"lowest": 0.8, "middle": 1.4, "highest": 1.3}, "part_of_mean_expansion_by_third_of_the_modes_1e-6_per_K": {"lowest": 2.0, "middle": 2.9, "highest": 1.9}, "thermal_pressure_at_300_K_MPa_per_K": 2.7, "zero_point_swelling_percent_of_volume": 0.7, "volume_at_300_K_Å3_per_atom": 13.51, "density_at_300_K_g_per_cm3": 5.08, "static_bulk_modulus_GPa": 134, "bulk_modulus_at_0_K_GPa": 131, "bulk_modulus_at_300_K_GPa": 129, "heat_capacity_at_constant_pressure_at_300_K_J_per_K_mol_atoms": 19.7, "specific_heat_at_300_K_J_per_g_K": 0.476, "calculated_wavevectors": [{"at": "q = (0, 0, 3/4)", "percent_of_zone": 25.0, "modes_as_cm-1_and_gruneisen_parameter": [[54, 1.6], [54, 1.6], [89, 0.9], [152, 0.5], [178, 1.52], [178, 1.52], [202, 1.28], [241, 0.68], [241, 0.68], [257, 1.66], [257, 1.66], [281, 1.58], [286, 1.13], [286, 1.13], [302, 1.14], [302, 1.14], [322, 1.18], [336, 0.95], [415, 1.4], [415, 1.4], [432, 1.37], [432, 1.37], [502, 1.55], [502, 1.55], [530, 1.14], [576, 0.89], [587, 1.27], [587, 1.27], [623, 1.15], [637, 1.17]]}, {"at": "q = (0, 1/2, 1/4)", "percent_of_zone": 75.0, "modes_as_cm-1_and_gruneisen_parameter": [[84, -0.5], [107, 0.1], [117, 0.2], [142, 0.7], [153, 0.9], [165, 0.6], [189, 1.22], [209, 0.95], [219, 1.26], [225, 1.21], [246, 1.88], [263, 1.78], [276, 1.58], [304, 1.53], [316, 1.35], [317, 1.12], [335, 1.45], [361, 0.7], [414, 1.32], [437, 1.4], [444, 1.32], [477, 1.37], [491, 1.23], [502, 1.08], [514, 1.33], [558, 1.35], [586, 1.25], [605, 1.17], [616, 1.13], [628, 1.13]]}]}, "measured": ["Measured on CaSnO3 (Pnma): bulk modulus 167.2 GPa (powder, ultrasonic interferometry).", "Measured on CaSnO3 (GdFeO3-type perovskite, Pnma): bulk modulus 163 GPa (isothermal, from high-pressure compression).", "Measured on CaSnO3 (perovskite type, Pnma): density 5.572 g/cm³ (X-ray cell volume).", "Measured: volume 13.29 Å³/atom (diffraction)."], "structure": {"cell": {"a": 5.502, "c": 15.3}, "sites": [["Ca", "6c", 0, 0, 0.1376], ["Sn", "6c", 0, 0, 0.3456], ["O", "18f", 0.0195, 0.3885, 0.924]], "relaxed_in": "r²SCAN", "starting_structure": "a measured one from the Crystallography Open Database"}, "ground_state": {"method": "r²SCAN", "program": "dft", "energy_above_hull_meV_per_atom": 13, "magnetic_order": "none"}, "notes_on_the_results": {"notes": ["As a check, a set that samples the zone more coarsely (2 special wavevectors, in supercells of up to 20 atoms) gives a mean coefficient of 7.1 × 10⁻⁶/K and a mean Grüneisen parameter of 1.15, both at 300 K. Along an axis the two sets' coefficients differ by up to 0.4 × 10⁻⁶/K. Both sets were chosen by the learned potentials PET-OMAD and PET-MAD, which give 6.0 and 7.2 × 10⁻⁶/K for the mean coefficient at 300 K, on structures that the potentials relaxed and DFT didn't.", "In the coarser set of wavevectors, the Grüneisen parameters of the groups of modes differ by up to 0.12, and their mean frequencies by up to 1%.", "Modes with a negative Grüneisen parameter cancel 1% of what the rest adds to the mean coefficient. In the coarser set that share is 1%.", "In DFT the crystal has no imaginary mode at the wavevectors that were calculated for these numbers, near the volume that zero-point motion gives it. It is stable throughout the zone in the learned potentials PET-OMAD, PET-MAD and PET-OMat, on structures that the potentials relaxed and DFT didn't.", "A separate calculation of its harmonic spectrum, by frozen waves, found no imaginary mode at its own wavevectors.", "The remaining notes are on the crystal's structure and ground state.", "The crystal lies 13 meV per atom above another structure of this formula, a measured one (COD 9015404) in space group Pnma."]}, "run_times": {"this_property": ["The learned potential PET-OMAD, relaxation, and quasi-harmonic phonons in supercells (10-atom unit cell): 64 s on 4 vCPUs (AMD EPYC).", "The learned potential PET-MAD, relaxation, and quasi-harmonic phonons in supercells (10-atom unit cell): 83 s on 4 vCPUs (AMD EPYC).", "The learned potential PET-OMat, relaxation, and quasi-harmonic phonons in supercells (10-atom unit cell): 62 s on 4 vCPUs (AMD EPYC).", "r²SCAN single point, 146 runs: from 4 s (10 atoms, 196 k-points) to 88 s (40 atoms, 16 k-points) on 4 vCPUs, summing to 55 min.", "r²SCAN single point, 38 runs (40 atoms, 16 k-points): 8 to 31 s each on 16 vCPUs, summing to 9.9 min.", "Together these used 6.6 vCPU-hours."]}}